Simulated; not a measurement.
{"formula": "Zr2CdIn", "space_group": "Cmmm", "property": "plasma frequency and Fermi velocity", "method": {"name": "r²SCAN", "program": "The DFT code and BoltzTraP2 26.3.1", "known_error": "In our tests on 28 metals, its plasma frequencies missed the measured ones by 13% in the median and were mostly too high, most of all in the magnets Fe and FeSn, at 1.7 and 2.6 times the measured."}, "notes": ["BoltzTraP2 interpolated the bands from 2533 irreducible k-points. The sums over the Fermi surface are at 300 K, without spin–orbit coupling. The plasma frequency is Drude's, unscreened. All electrons are taken to have one mean free path λ, which isn't calculated. Correlations that make electrons heavier are left out."], "structure": {"cell": {"a": 6.284, "b": 8.736, "c": 3.154}, "sites": [["Zr", "4e", 0.25, 0.25, 0], ["Cd", "2c", 0.5, 0, 0.5], ["In", "2d", 0, 0, 0.5]], "relaxed_in": "r²SCAN", "starting_structure": "a calculated one from the Alexandria database"}, "values": {"plasma_frequency_eV": 4.21, "rms_fermi_velocity_1e5_m_per_s": 4.58, "resistivity_times_mean_free_path_1e-16_ohm_m2": 13.4, "lowest_plasma_frequency_eV": 3.24, "highest_plasma_frequency_eV": 4.72, "resistivity_times_mean_free_path_along_best_axis_1e-16_ohm_m2": 10.6, "resistivity_times_mean_free_path_along_worst_axis_1e-16_ohm_m2": 23.9}, "ground_state": {"method": "r²SCAN", "program": "dft", "energy_above_hull_meV_per_atom": 0, "magnetic_order": "none"}, "notes_on_the_results": {"notes": ["The plasma frequency is 4.72 eV along c, 4.52 along a and 3.24 along b, with a root mean square of 4.21. On their own k-mesh, these sums have 0.70 states per eV and atom at the Fermi level.", "The resistivity times λ is 10.6 × 10⁻¹⁶ Ω m² along c, 11.5 along a and 23.9 along b, with a harmonic mean of 13.4."]}, "run_times": {"this_property": ["r²SCAN single point with band energies, 5 runs (4 atoms, 540 k-points): from 7 s (bands at 152 k-points) to 10 s (bands at 320 k-points) on 4 vCPUs (AMD EPYC), summing to 45 s.", "r²SCAN single point with band energies, 3 runs (4 atoms, 540 k-points): from 11 s (bands at 1,024 k-points) to 21 s (bands at 1,266 k-points) on 16 vCPUs (Intel Xeon), summing to 44 s.", "BoltzTraP2, band interpolation and Boltzmann transport, 4 runs (4 atoms): from 6 s (5 bands, 387 irreducible k-points) to 46 s (5 bands, 2,533 irreducible k-points) on 4 vCPUs (AMD EPYC), summing to 68 s.", "Together these used 19 vCPU-minutes."]}}